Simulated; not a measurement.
{"formula": "Fr3VCl6·4H2O", "space_group": "Immm", "property": "electric field gradients and quadrupole couplings", "method": {"name": "r²SCAN+U (U = 1 eV on V)", "program": "dft", "known_error": "In our tests on 74 crystals, none a known magnet or with a U, 83 quadrupole couplings lay typically 10% from the measured ones, but small ones can be far off, and in four salts with nearly degenerate d orbitals Fe's Mössbauer splittings were mostly 1.6 to 3 times too large."}, "notes": ["The gradients are for atoms at rest. Vzz is the tensor's principal value of largest size. A coupling is the size of eQVzz/h, for the isotope's tabulated quadrupole moment Q (Stone, IAEA, INDC(NDS)-0833, 2021). A site's number counts its element's sites in the structure's order.", "We haven't compared a gradient at Fr1 and Fr2 with measurement, so the known error doesn't cover it.", "The gradients are those of the magnetic state, whose order, uneven filling of the orbitals or slight distortion can give a site a gradient or an asymmetry that the structure's symmetry forbids. Where it makes a site's atoms differ, the largest is given. An NQR line leaves out the hyperfine field of that order, which would split it.", "Our tests had no ²H. Where water or a CH₃, NH₃ or NH₄ group turns, a measured coupling is an average, and can be far smaller.", "The values leave out spin–orbit coupling.", "The remaining notes are on the crystal's structure and ground state.", "Nearly all the compounds of Fr from which the hull is built are copies of like elements' compounds, so a missing competing phase is likelier than usual.", "In our tests on five chlorides and bromides, the gap in r²SCAN with a U was up to 1.5 eV too narrow.", "r²SCAN+U can choose the wrong magnetic order, or give one to a crystal that really has none."], "caution": "The crystal's structure or ground state is in some doubt; see the notes after the results.", "values": {"sites": {"Fr1": {"Vzz_1e21_V_per_m2": 5.82, "asymmetry": 0.18}, "Fr2": {"Vzz_1e21_V_per_m2": -1.66, "asymmetry": 0.17}, "V": {"Vzz_1e21_V_per_m2": -7.75, "asymmetry": 0.05, "isotope": "51V", "quadrupole_coupling_size_MHz": 9.75, "highest_NQR_line_MHz": 2.09}, "O": {"Vzz_1e21_V_per_m2": -14.2, "asymmetry": 0.53, "isotope": "17O", "quadrupole_coupling_size_MHz": 8.79, "highest_NQR_line_MHz": 2.51}, "H": {"Vzz_1e21_V_per_m2": 3.14, "asymmetry": 0.15, "isotope": "2H", "quadrupole_coupling_size_MHz": 0.217, "highest_NQR_line_MHz": 0.171}, "Cl1": {"Vzz_1e21_V_per_m2": 8.27, "asymmetry": 0.07, "Vzz_axis": "along b (towards a neighbouring V)", "isotope": "35Cl", "quadrupole_coupling_size_MHz": 16.3, "highest_NQR_line_MHz": 8.17}, "Cl2": {"Vzz_1e21_V_per_m2": -2.99, "asymmetry": 0.38, "Vzz_axis": "at 89° to the line to its nearest atom, an H", "isotope": "35Cl", "quadrupole_coupling_size_MHz": 5.91, "highest_NQR_line_MHz": 3.02}}}, "structure": {"cell": {"a": 6.093, "b": 8.5, "c": 18.152}, "sites": [["Fr", "2a", 0, 0, 0], ["Fr", "4j", 0.5, 0, 0.1861], ["V", "2c", 0.5, 0.5, 0], ["O", "8m", 0.2296, 0, 0.4217], ["H", "16o", 0.2001, 0.4061, 0.1003], ["Cl", "4h", 0, 0.2802, 0.5], ["Cl", "8l", 0, 0.2488, 0.1554]], "relaxed_in": "r²SCAN+U (U = 1 eV on V)", "starting_structure": "a guess, made by putting other elements into another crystal's structure, with its cell estimated from like compounds, by learned potentials and a fit to DFT's volumes"}, "ground_state": {"method": "r²SCAN+U", "program": "dft", "energy_above_hull_meV_per_atom": 0, "magnetic_order": "ferromagnetic", "kind_of_order_is_decided_in_this_method": false}, "notes_on_the_results": {"notes": ["By Löwdin's projections, Cl1's p orbital along the axis of Vzz holds 1.78 electrons, and the two across it 1.94 each on average; Cl2's p orbital along the axis of Vzz holds 1.95 electrons, and the two across it 1.88 each on average. These counts move charge from anions to cations, so they compare only between sites with like neighbours, and to about 0.03 electron. In our tests an imbalance of under 0.2 electron followed the gradient poorly.", "The remaining notes are on the crystal's structure and ground state.", "The magnetic order is undecided, since the lowest states are too close to rank with confidence.", "The electrons with a U may settle in several states, and this is the lowest that a search found in this cell."]}, "run_times": {"this_property": ["r²SCAN+U single point with electric field gradients (22 atoms, 72 k-points, spin-polarised): 38 s on 16 vCPUs (Intel Xeon).", "r²SCAN+U single point (22 atoms, 72 k-points, spin-polarised): 92 s on 16 vCPUs (Intel Xeon).", "Together these used 35 vCPU-minutes."]}}